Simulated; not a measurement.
{"formula": "AgCuVO4", "space_group": "Pnma", "property": "orbital make-up of the electronic states", "method": {"name": "r²SCAN+U (U = 3 eV on Cu and 1 eV on V), with Löwdin's projections of the states", "program": "our DFT code", "known_error": "In our tests on eleven compounds of Cr to Ni, VASP's U, which acts on other orbitals than our DFT code's, gave the d states 1 to 9 points more of the valence edge, in one made the lowest empty state another band's, and moved the d states' centre up by up to 0.4 eV and the anion's p down by up to 0.6 in the five where those were compared, while another choice of orbitals often changes a share by 10 to 60% of itself."}, "notes": ["Our DFT code projects the states on free atoms' orbitals, made orthogonal by Löwdin's method, and our own script averages over energy, so counts and shares are approximate.", "A shell's centre is the mean energy of the middle 80% of its filled states, over all its element's atoms, and its marks are the means around their 10% and 90% points. Its count includes its share of the bonds, so a formally empty shell has one too.", "What a shell has below the lowest energy that is counted, as in the 2s bands of N, O and F, is left out, so its count can be short.", "Energies are from the valence-band top, and states are counted down to −12 eV. A shell may have gaps between its marks, so its centre is a mean and needn't be a level. Weight in a distant band can pull a mark far out, and the centre too.", "The U lowers the filled states of the shell that it acts on and raises the empty ones, so these figures depend on its size.", "The shares of the highest filled and the lowest empty state are means over any states that are degenerate with them. Those within 0.3 eV can differ, since a flatter band nearby can outweigh that state.", "The rest of the states lies in shells that aren't named, such as most elements' outer s, or in no orbital, as between the atoms. Most metals' empty p shells aren't projected on, so their neighbours' counts and shares take in part of that weight.", "The remaining notes are on the crystal's structure and ground state.", "In our tests on ten oxides and oxychlorides of divalent Cu, the gap in r²SCAN with a U missed measured ones by 0.4 eV on average, and was from 1.0 too narrow to 0.4 too wide.", "r²SCAN+U can choose the wrong magnetic order, or give one to a crystal that really has none.", "Where Cu is beyond divalent, the gap and the moments can be false: r²SCAN with a U gave both to LaCuO₃, whose films are paramagnetic metals (Wang et al., arXiv:2504.07369, 2025)."], "caution": "The crystal's structure or ground state is in some doubt; see the notes after the results.", "structure": {"cell": {"a": 9.201, "b": 6.768, "c": 5.379}, "sites": [["Ag", "4c", 0.1388, 0.25, 0.482], ["Cu", "4a", 0, 0, 0], ["V", "4c", 0.311, 0.25, 0.9404], ["O", "4c", 0.1155, 0.25, 0.9232], ["O", "4c", 0.3716, 0.25, 0.2352], ["O", "8d", 0.1236, 0.5487, 0.2831]], "relaxed_in": "r²SCAN+U (U = 3 eV on Cu and 1 eV on V)", "starting_structure": "a calculated one from the Materials Project"}, "values": {"filled_shells": {"Ag 4d": {"electrons_per_atom": 9.9, "centre_eV": -1.59, "lower_mark_eV": -3.7, "upper_mark_eV": -0.5}, "Cu 3d": {"electrons_per_atom": 9.2, "centre_eV": -3.88, "lower_mark_eV": -6.0, "upper_mark_eV": -2.0}, "V 3d": {"electrons_per_atom": 3.0, "centre_eV": -3.98, "lower_mark_eV": -5.7, "upper_mark_eV": -1.5}, "O 2p": {"electrons_per_atom": 4.9, "centre_eV": -3.36, "lower_mark_eV": -5.5, "upper_mark_eV": -0.9}}, "shares_within_0.3_eV_of_the_valence_band_top_percent": {"Ag 4d": 50, "O 2p": 43, "V 3d": 2, "Cu 3d": 2, "the rest": 2}, "shares_within_0.3_eV_of_the_conduction_band_bottom_percent": {"Cu 3d": 59, "O 2p": 21, "V 3d": 14, "Ag 4d": 1, "the rest": 5}, "shares_of_the_highest_filled_state_percent": {"O 2p": 49, "Ag 4d": 46, "Cu 3d": 2, "V 3d": 2, "the rest": 1}, "shares_of_the_lowest_empty_state_percent": {"Cu 3d": 60, "O 2p": 19, "V 3d": 14, "Ag 4d": 1, "the rest": 6}}, "ground_state": {"method": "r²SCAN+U", "program": "our DFT code", "energy_above_hull_meV_per_atom": 8, "magnetic_order": "antiferromagnetic"}, "notes_on_the_results": {"notes": ["The remaining notes are on the crystal's structure and ground state.", "The electrons with a U may settle in several states, and this is the lowest that a search found in this cell."]}, "run_times": {"this_property": ["Our DFT code, r²SCAN+U single point with density of states (28 atoms, 60 k-points, 528-point k-mesh for the density of states, spin-polarised): 2.5 min on 16 vCPUs (AMD EPYC)."]}}